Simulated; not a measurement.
{"formula": "Tl2SnBr6", "space_group": "I4/m", "property": "orbital make-up of the electronic states", "method": {"name": "r²SCAN+rVV10, with Löwdin's projections of the states", "program": "our DFT code", "known_error": "In our tests on 61 crystals, our DFT code and VASP agreed within 0.05 eV on a centre and 1 point on a share nine times in ten, but another choice of orbitals often changes a share by 10 to 60% of itself, and typically moves a centre by 0.1 eV, or by 0.3 for an early metal's d and 0.7 for a metal's p."}, "notes": ["Our DFT code projects the states on free atoms' orbitals, made orthogonal by Löwdin's method, and our own script averages over energy, so counts and shares are approximate.", "A shell's centre is the mean energy of the middle 80% of its filled states, over all its element's atoms, and its marks are the means around their 10% and 90% points. Its count includes its share of the bonds, so a formally empty shell has one too.", "Energies are from the valence-band top, and states are counted down to −17 eV. A shell may have gaps between its marks, so its centre is a mean and needn't be a level. Weight in a distant band can pull a mark far out, and the centre too.", "The shares of the highest filled and the lowest empty state are means over any states that are degenerate with them. Those within 0.3 eV can differ, since a flatter band nearby can outweigh that state.", "The rest of the states lies in shells that aren't named, such as most elements' outer s, or in no orbital, as between the atoms.", "These states are calculated without spin–orbit coupling, which would split Br 4p, Sn 5p and Tl 6p.", "The remaining notes are on the crystal's structure and ground state.", "Without spin–orbit coupling, the gap in r²SCAN+rVV10 of a halide of Tl or Pb is typically about 10% too narrow."], "values": {"filled_shells": {"Tl 6s": {"electrons_per_atom": 2.0, "centre_eV": -3.28, "lower_mark_eV": -4.3, "upper_mark_eV": -0.6}, "Tl 6p": {"electrons_per_atom": 0.7, "centre_eV": null, "lower_mark_eV": null, "upper_mark_eV": -0.9}, "Sn 5s": {"electrons_per_atom": 1.2, "centre_eV": -7.5, "lower_mark_eV": -14.6, "upper_mark_eV": -6.5}, "Sn 5p": {"electrons_per_atom": 1.9, "centre_eV": null, "lower_mark_eV": null, "upper_mark_eV": -2.8}, "Br 4p": {"electrons_per_atom": 5.3, "centre_eV": -1.5, "lower_mark_eV": -3.7, "upper_mark_eV": -0.4}}, "shares_within_0.3_eV_of_the_valence_band_top_percent": {"Br 4p": 91, "Tl 6s": 8, "the rest": 1}, "shares_within_0.3_eV_of_the_conduction_band_bottom_percent": {"Br 4p": 55, "Sn 5s": 39, "the rest": 6}, "shares_of_the_highest_filled_state_percent": {"Br 4p": 91, "Tl 6s": 8, "the rest": 1}, "shares_of_the_lowest_empty_state_percent": {"Br 4p": 55, "Sn 5s": 39, "the rest": 6}}, "structure": {"cell": {"a": 7.205, "c": 10.85}, "sites": [["Tl", "4d", 0, 0.5, 0.25], ["Sn", "2a", 0, 0, 0], ["Br", "4e", 0, 0, 0.2425], ["Br", "8h", 0.2084, 0.2958, 0]], "relaxed_in": "r²SCAN+rVV10", "starting_structure": "a calculated one, made by putting other elements into a structure from the Materials Project or the Crystallography Open Database and relaxing it with the learned potential PET-OMat"}, "ground_state": {"method": "r²SCAN+rVV10", "program": "our DFT code", "energy_above_hull_meV_per_atom": 0, "magnetic_order": "none"}, "notes_on_the_results": {"notes": ["Part of Tl 6p lies far down, among the s bands, which pull its lower mark down to −14.2 eV, and can pull its centre too, which comes out at −3.97 eV, so neither is given as a value.", "Part of Sn 5p lies far down, among the s bands, which pull its lower mark down to −14.0 eV, and can pull its centre too, which comes out at −5.98 eV, so neither is given as a value."]}, "run_times": {"this_property": ["Our DFT code, r²SCAN+rVV10 single point with density of states (9 atoms, 5×5×5 k-mesh, 10×10×10 k-mesh for the density of states): 33 s on 16 vCPUs (Intel Xeon)."]}}